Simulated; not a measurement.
{"formula": "CsLiSbCl6", "space_group": "P312", "property": "relaxed structure and formation energy", "method": {"name": "r²SCAN+rVV10", "program": "dft"}, "notes": ["A learned potential took the relaxation's first steps, and DFT finished it. No distortion of lower symmetry was looked for, except any that an order of spins or orbitals brings, so the crystal may be unstable against one.", "The values with spin–orbit coupling rest on a further run, with no atom moved and the spins started along c. All the others leave it out.", "The hull is built from a list of measured and predicted phases of these elements, in the same method. Most of those were relaxed by a learned potential and then loosely by DFT, which in a few left the potential's cell as it was.", "The formation energy is relative to bcc Cs, bcc Li, rhombohedral Sb and Cl₂ molecules.", "Our list of phases has no other structure of this formula, so none was compared.", "Its gap is called direct or indirect in the zone of the magnetic cell, which is twice as large as the crystal's primitive cell and folds its bands.", "r²SCAN+rVV10 can choose the wrong magnetic order, or give one to a crystal that really has none."], "caution": "Some of these results are doubtful; see the notes after them.", "values": {"formation_energy_eV_per_atom": -1.525, "energy_above_hull_meV_per_atom": 94, "cohesive_energy_eV_per_atom": 2.98, "band_gap_eV": 0.38, "gap_is_direct": false, "least_direct_gap_eV": 0.47, "density_g_per_cm3": 2.73, "volume_Å3_per_atom": 32.04, "magnetic_order": "antiferromagnetic", "kind_of_order_is_decided_in_this_method": false, "net_moment_μB_per_formula_unit": 0.0, "formation_energy_with_spin_orbit_eV_per_atom": -1.521, "band_gap_with_spin_orbit_eV": 0.38, "dimensions_of_bonding": 3, "is_polar": false, "nearest_neighbours_Å": {"Sb–Cl": 2.52, "Li–Cl": 2.55, "Cs–Cl": 3.42}, "neighbours": {"Cs": "6 Cl at 3.42 Å", "Li": "6 Cl at 2.55 Å [LiCl₆ octahedron, angles 83 to 96°]", "Sb": "6 Cl at 2.52 Å [SbCl₆ octahedron, angles 84 to 96°]", "Cl": "1 Sb at 2.52 Å, 1 Li at 2.55 Å and 1 Cs at 3.42 Å"}, "shortest_distances_of_other_pairs_Å": {"Li–Sb": 3.77}, "lowest_mixture_of_other_formulas": [{"formula": "CsSbCl6", "space_group": "C2/c", "share_of_atoms": 0.444, "formation_energy_eV_per_atom": -1.395, "structure_is_from": "the Materials Project"}, {"formula": "Cs3Sb2Cl9", "space_group": "P-3m1", "share_of_atoms": 0.233, "formation_energy_eV_per_atom": -1.716, "structure_is_from": "the Materials Project"}, {"formula": "LiCl", "space_group": "Fm-3m", "share_of_atoms": 0.222, "formation_energy_eV_per_atom": -2.126, "structure_is_from": "the Materials Project"}, {"formula": "CsSb4Cl13", "space_group": "I-4", "share_of_atoms": 0.1, "formation_energy_eV_per_atom": -1.262, "structure_is_by_analogy": true}], "energy_above_that_mixture_meV_per_atom": 94}, "structure": {"cell": {"a": 6.533, "c": 7.801}, "sites": [["Cs", "1a", 0, 0, 0], ["Li", "1d", "1/3", "2/3", 0.5], ["Sb", "1f", "2/3", "1/3", 0.5], ["Cl", "6l", 0.3674, 0.0029, 0.6861]], "relaxed_in": "r²SCAN+rVV10", "before_relaxation": {"source": "a calculated one from the Alexandria database", "space_group": "P312", "cell": {"a": 6.751, "c": 7.824}, "sites": [["Cs", "1a", 0, 0, 0], ["Li", "1d", "1/3", "2/3", 0.5], ["Sb", "1f", "2/3", "1/3", 0.5], ["Cl", "6l", 0.3794, 0.0068, 0.688]]}}, "notes_on_the_results": {"notes": ["Through its 6 Cl, Li shares edges with 3 Sb. Through its 6 Cl, Sb shares edges with 3 Li. That count leaves out Cs.", "The magnetic order is undecided, since the lowest states are too close to rank with confidence.", "The gap depends on the order: in r²SCAN+rVV10 and on the same k-points, another state, with a net moment of 1.0 μB per formula unit, has a gap that is 0.12 eV narrower.", "In r²SCAN+rVV10, a gap as narrow as this crystal's is often half the real one, or less.", "By the formula's charges, its Sb has a partly filled s shell, so in the real crystal those ions may split into two valences, and have no moments. In our tests the lowest forms of BaBiO₃, SrBiO₃ and BiO₂ had two Bi sites and no moments."], "on_the_method": {"known_error": "On compounds with a large volume per atom in our tests, it missed measured formation enthalpies by 0.06 eV per atom and volumes by 1.7% on average. Its competing phases and elements may have used any of our builds. Put on one zero, their energies agreed within 0.13 meV per atom in nine of ten, but about one magnetic run in fifty ended in another state."}}, "run_times": {"relaxation_and_ground_state": ["The learned potential PET-MAD, first guess at the structure, which DFT may not use (9 atoms): 14 s on 4 vCPUs (Intel Xeon).", "r²SCAN+rVV10 single point, 6 runs (9 atoms): from 11 s (81 k-points, light settings) to 34 s (150 k-points, spin-polarised) on 4 vCPUs (Intel Xeon), summing to 1.9 min.", "r²SCAN+rVV10 single point, 4 runs (18 atoms, spin-polarised): from 6 s (50 k-points, light settings) to 20 s (48 k-points, light settings) on 16 vCPUs, summing to 47 s.", "r²SCAN+rVV10 relaxation (9 atoms, 81 k-points, spin-polarised, 5 steps): 14 s on 16 vCPUs (Intel Xeon).", "r²SCAN+rVV10 single point with band energies, 3 runs (18 atoms, spin-polarised): from 18 s (75 k-points, bands at 16 k-points) to 26 s (75 k-points, bands at 36 k-points) on 16 vCPUs (Intel Xeon), summing to 62 s.", "r²SCAN+rVV10+SOC single point with band energies (18 atoms, 32 k-points, bands at 10 k-points): 22 s on 16 vCPUs (AMD EPYC).", "Together these used 47 vCPU-minutes."]}}